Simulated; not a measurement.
{"formula": "Ti3Sb", "space_group": "Pm-3n", "property": "Bader charges", "method": {"name": "r²SCAN, with Bader's analysis of the density", "program": "our DFT code", "known_error": "In our tests on over 100 crystals, our DFT code's and VASP's mean charges of an element differed by 0.01 e in the median, and by about 0.3 e at most, in perchlorates, where our DFT code's match a calculation with all the electrons."}, "notes": ["A Bader charge is not an oxidation state: in a salt it's usually smaller, and in an alloy it also counts how the atoms share the space.", "Our own script averages the atoms' charges, and gives any maximum of the density on a bond between two like atoms of a non-metal or metalloid to those atoms.", "Electrons between the atoms, as in an electride, count as an atom's unless the density has a maximum there.", "The values leave out spin–orbit coupling.", "The remaining notes are on the crystal's structure and ground state.", "r²SCAN can give a metal moments that are too large, or that the real one lacks, and can choose the wrong order."], "caution": "The crystal's structure or ground state is in some doubt; see the notes after the results.", "values": {"mean_charges_e": {"Ti": 0.6, "Sb": -1.8}, "mean_basin_volumes_Å3": {"Ti": 14.2, "Sb": 28.8}}, "structure": {"cell": {"a": 5.227}, "sites": [["Ti", "6c", 0.25, 0, 0.5], ["Sb", "2a", 0, 0, 0]], "relaxed_in": "r²SCAN", "starting_structure": "a measured one from the Crystallography Open Database"}, "ground_state": {"method": "r²SCAN", "program": "our DFT code", "energy_above_hull_meV_per_atom": 0, "magnetic_order": "ferromagnetic"}, "notes_on_the_results": {"notes": ["The remaining notes are on the crystal's structure and ground state.", "Learned potentials relaxed some other structures of this formula and put them higher, and DFT didn't calculate them, so one may still be lower."]}, "run_times": {"this_property": ["Our DFT code, r²SCAN single point with Bader charges (8 atoms, 864 k-points, spin-polarised): 32 s on 4 vCPUs (AMD EPYC)."]}}